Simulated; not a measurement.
{"conductor": "TiN (rock salt)", "space_group": "Fm-3m (225)", "shape": "a free-standing wire along [110]", "atoms_in_the_bare_cut's_repeat": "Ti42N42", "nominal_diameter_nm_at_r²SCAN's_lattice": 1.84, "series": ["The wires of TiN (rock salt) along [110]"], "about": "The ballistic conductance counts the channels that are open along the current, with the atoms at rest. It's the most that this perfect periodic structure could pass, with ideal contacts, and isn't a resistivity: a real line conducts far less once it's longer than a mean free path, and roughness can scatter its surface's states most.", "method": "Plane-wave PAW DFT in VASP, in r²SCAN, PBEsol and RPBE, at 450 eV, with the datasets N and Ti_pv, about 11 Å of vacuum and no dipole correction. The structure is r²SCAN's, and in PBEsol and RPBE it's scaled evenly to that method's own bulk volume, without being relaxed again. The self-consistent run, which gives the work function, has a Gaussian smearing of 0.06 eV, and k-points that span 60 Å or more. In its fixed potential we took the bands and their slopes at 63 k-points in r²SCAN, on a mesh that is 3 times as fine near the Fermi level. Our own script then continued each level linearly across its cell of that mesh, found the chemical potential at 300 K, and averaged the number of open channels over the electrons' energies. The bulk's values are calculated likewise, along the same direction. The nominal diameter and cross-section are those of a cylinder that holds the conductor's atoms at the bulk's mean volume for an atom. The excess energy is at 0 K, over as much of the bulk crystal as its atoms make. 1 fΩ m² is 10⁻¹⁵ Ω m², and one quantum is 77.5 µS.", "structure_found_by": "Of the round cuts of about this diameter through the crystal, we took the one that breaks the fewest bonds for its girth and keeps near the formula, by a count of bonds and not by DFT. It keeps r²SCAN's bulk lattice along its axis, in the shortest repeat. PBEsol relaxed all its atoms, both as cut and from a shaken start with no symmetry. The shaken one ended no lower, to within 20 meV, so r²SCAN then relaxed the other. Longer repeats and other packings weren't searched, so it needn't be the lowest form, and a real wire might reconstruct or break up. r²SCAN's relaxation has 0.1 eV of smearing, and k-points that span 40 Å or more. With those it also tried a start with parallel moments and one with mixed signs. The cell is 0.243 eV lower with moments, so it was relaxed again with them, and the other methods start from those. Each method's final run also started from larger moments, whose state is taken, with no further relaxation, if it's over 3 meV lower. Another magnetic order may be lower still.", "tests": "Our sums gave free electrons' exact conductance within 1% in one, two and three dimensions, but they can miscount at a node or a small gap, usually upwards, unless the mesh there is very fine. Several metals' bulk conductances are within about 1% of those that a second code, our DFT code, gave by another method, and CoSi's and CuAl2's within 3%. A finer mesh moved most tested bulks' by at most about 1%. In six wires, of Cu, Ru, Mo, NiAl, CoSi and NbAs, a cutoff of 600 eV, 5 Å more vacuum or denser k-points in the self-consistent run moved r²SCAN's conductance by at most 1.3%, its excess energy by 0.2% and its work function by 0.09 eV (2%). Two other settings matter more. ", "lab_check": "The conductance hasn't been checked against measurements. The work functions missed our check, on 24 clean faces of ten elements, in films of 1.5 nm or more, against Derry, Kern and Worth's recommended values (as arXiv:1902.07811 quotes them). On average r²SCAN's were 0.28 eV (5.9%) off, PBEsol's 0.20 eV (4.2%) and RPBE's 0.41 eV (8.7%), mostly too low, where our mark was 5%. Their changes between faces were 38 to 43% off, against a mark of 35%, though about 89% had the right sign.", "doubts": ["Some of these results are doubtful; see the notes after them."], "results": {"r²SCAN": {"ballistic_conductance_along": {"[110]": {"in_quanta_of_2e2_over_h": 12.7, "per_area_of_the_cross_section_per_fOhm_m2": 0.37, "the_bulk's_per_fOhm_m2": 1.26, "over_the_bulk's": 0.295, "quanta_with_the_chemical_potential_shifted_by_eV": {"-0.2": 12.6, "-0.1": 12.0, "+0.1": 14.8, "+0.2": 15.4}, "percent_in_the_up_spin": 50, "conductivity_over_the_bulk's_if_all_states_had_one_lifetime": 0.115}}, "density_of_states_at_the_chemical_potential_per_eV_and_atom_of_the_conductor": 0.343, "the_bulk's_density_of_states": 0.409, "work_function_eV": 4.11, "excess_energy_eV_per_atom": 0.351, "excess_energy_per_nominal_surface_J_m2": 2.72, "moments_in_the_atoms'_spheres_muB": {"least": -0.51, "most": 0.57, "sum": 0.31}}, "PBEsol": {"lengths_scaled_by": 0.9933, "ballistic_conductance_along": {"[110]": {"in_quanta_of_2e2_over_h": 14.2, "per_area_of_the_cross_section_per_fOhm_m2": 0.419, "the_bulk's_per_fOhm_m2": 1.27, "over_the_bulk's": 0.331, "quanta_with_the_chemical_potential_shifted_by_eV": {"-0.2": 10.8, "-0.1": 11.6, "+0.1": 14.2, "+0.2": 14.0}, "percent_in_the_up_spin": 53, "conductivity_over_the_bulk's_if_all_states_had_one_lifetime": 0.119}}, "density_of_states_at_the_chemical_potential_per_eV_and_atom_of_the_conductor": 0.42, "the_bulk's_density_of_states": 0.404, "work_function_eV": 4.14, "excess_energy_eV_per_atom": 0.366, "excess_energy_per_nominal_surface_J_m2": 2.88, "moments_in_the_atoms'_spheres_muB": {"least": -0.34, "most": 0.34, "sum": 0.42}}, "RPBE": {"lengths_scaled_by": 1.0095, "ballistic_conductance_along": {"[110]": {"in_quanta_of_2e2_over_h": 12.4, "per_area_of_the_cross_section_per_fOhm_m2": 0.355, "the_bulk's_per_fOhm_m2": 1.23, "over_the_bulk's": 0.288, "quanta_with_the_chemical_potential_shifted_by_eV": {"-0.2": 11.9, "-0.1": 10.9, "+0.1": 13.1, "+0.2": 14.0}, "percent_in_the_up_spin": 51, "conductivity_over_the_bulk's_if_all_states_had_one_lifetime": 0.104}}, "density_of_states_at_the_chemical_potential_per_eV_and_atom_of_the_conductor": 0.396, "the_bulk's_density_of_states": 0.44, "work_function_eV": 3.95, "excess_energy_eV_per_atom": 0.288, "excess_energy_per_nominal_surface_J_m2": 2.19, "moments_in_the_atoms'_spheres_muB": {"least": -0.43, "most": 0.44, "sum": 0.37}}}, "agreement_on_the_conductance_per_area": {"[110]": {"range_across_methods_as_percent_of_their_mean": 17, "it_is": "below the bulk's in every method"}}, "inside_the_wire": {"about": "In r²SCAN. The shares of the conductance along [110] weigh each state by its projections on the atoms' spheres, which favour d orbitals.", "a_bond_joins_atoms_of_the_ideal_cut_within_A": 2.54, "percent_of_the_bulk's_bonds_lost": 11, "mean_change_in_a_bond's_length_percent": -0.9, "widest_distance_across_between_nuclei_A": 17.8, "percent_of_atoms_that_lost_a_bond": 33, "percent_of_the_conductance_on_those": 36}, "structure_in_r²SCAN": {"repeat_A": [[2.9943, 0.0, 0.0]], "currents'_directions": {"[110]": [1.0, 0.0, 0.0]}, "atoms_A": [["Ti", 0.0, 6.008, 12.673], ["N", 1.497, 6.854, 11.41], ["N", 0.0, 7.745, 13.879], ["Ti", 1.497, 8.591, 12.615], ["N", 1.497, 5.141, 13.854], ["Ti", 1.497, 6.869, 15.097], ["Ti", 0.0, 7.73, 10.191], ["N", 0.0, 9.458, 11.434], ["N", 0.0, 4.289, 11.435], ["Ti", 1.497, 5.136, 10.176], ["Ti", 0.0, 9.465, 15.112], ["N", 1.497, 10.311, 13.853], ["Ti", 1.497, 3.419, 12.633], ["Ti", 0.0, 4.321, 15.06], ["N", 0.0, 6.036, 16.325], ["N", 0.0, 6.013, 8.949], ["N", 1.498, 8.587, 16.339], ["N", 1.497, 8.564, 8.963], ["Ti", 1.497, 10.278, 10.229], ["Ti", 0.0, 11.179, 12.655], ["N", 0.0, 2.561, 13.871], ["Ti", 1.497, 6.84, 7.701], ["Ti", 0.0, 7.758, 17.587], ["N", 1.497, 12.038, 11.419], ["Ti", 0.0, 2.578, 10.2], ["N", 1.497, 3.44, 16.275], ["N", 1.497, 3.399, 8.988], ["Ti", 1.498, 5.165, 17.512], ["Ti", 0.0, 9.435, 7.776], ["N", 0.0, 11.2, 16.3], ["N", 0.0, 11.159, 9.014], ["N", 1.497, 1.686, 11.427], ["Ti", 1.497, 12.021, 15.09], ["Ti", -0.001, 4.258, 7.807], ["Ti", 1.498, 10.343, 17.481], ["Ti", 1.497, 1.671, 15.111], ["N", 0.0, 12.915, 13.86], ["N", 1.498, 6.872, 18.765], ["N", -0.001, 7.729, 6.523], ["Ti", 0.0, 0.811, 12.689], ["Ti", 0.0, 12.924, 10.176], ["N", 1.496, 5.114, 6.531], ["N", 0.001, 9.486, 18.757], ["Ti", 0.0, 2.504, 17.49], ["Ti", 1.497, 13.791, 12.597], ["N", 0.001, 4.278, 18.701], ["N", 1.497, 10.322, 6.588], ["Ti", 1.497, 12.099, 7.798], ["N", 1.497, -0.072, 13.888], ["N", 0.0, 0.749, 16.34], ["N", 0.0, 0.768, 8.963], ["Ti", 1.497, 1.748, 7.861], ["Ti", 0.001, 5.965, 20.269], ["Ti", -0.001, 5.999, 5.018], ["Ti", 1.498, 8.601, 20.269], ["Ti", 1.496, 8.635, 5.02], ["Ti", 1.497, 0.076, 10.252], ["Ti", 0.0, 12.852, 17.427], ["N", -0.001, 2.465, 6.612], ["N", 1.497, 13.855, 8.95], ["N", 1.498, 13.834, 16.324], ["N", 0.0, 14.669, 11.397], ["N", 1.498, 12.135, 18.676], ["Ti", 0.0, 14.524, 15.036], ["N", 0.0, -0.94, 11.361], ["N", 1.498, 1.728, 18.674], ["Ti", 1.498, 3.483, 19.742], ["Ti", 1.496, 3.494, 5.383], ["Ti", 0.0, -0.832, 15.07], ["Ti", 0.001, 11.106, 19.905], ["Ti", -0.001, 11.118, 5.546], ["N", -0.001, 12.871, 6.618], ["N", 1.497, 15.538, 13.925], ["N", 1.496, 6.895, 4.235], ["N", 0.001, 7.706, 21.053], ["Ti", 1.497, 0.133, 17.587], ["Ti", 1.497, 15.429, 10.214], ["N", 1.498, 4.94, 20.967], ["Ti", 1.497, -1.605, 12.543], ["N", -0.001, 9.66, 4.322], ["Ti", 0.0, 14.473, 7.698], ["N", -0.001, 4.148, 4.384], ["N", 1.498, 10.452, 20.904], ["Ti", 0.0, 16.207, 12.744]], "their_moments_muB": [0.0, 0.0, 0.0, 0.0, 0.0, 0.0, -0.02, 0.0, 0.0, 0.02, 0.03, 0.0, -0.02, 0.0, 0.0, 0.0, 0.0, 0.0, 0.01, -0.02, 0.0, -0.03, -0.04, 0.0, -0.04, 0.0, 0.0, -0.01, 0.0, 0.0, 0.0, 0.0, -0.04, 0.02, 0.02, -0.03, 0.0, 0.0, 0.0, 0.07, 0.04, 0.0, 0.0, 0.05, 0.08, 0.0, 0.0, 0.02, 0.01, -0.01, 0.0, -0.02, 0.0, 0.0, 0.0, 0.0, -0.01, -0.02, 0.0, 0.02, 0.0, 0.0, 0.0, 0.0, -0.03, -0.02, 0.04, 0.0, -0.4, 0.0, -0.03, 0.02, -0.03, 0.0, 0.0, 0.46, -0.28, 0.0, 0.52, 0.0, -0.51, 0.0, 0.0, 0.57]}, "notes_on_the_results": {"doubts": ["It has moments in r²SCAN, unlike the bulk in these runs. r²SCAN tends to overestimate a metal's moments, so they may be too large or spurious."]}, "run_times": ["r²SCAN relaxation of a bulk crystal, in VASP, 2 runs (2 atoms): 19 to 41 s each on 16 vCPUs (AMD EPYC).", "r²SCAN bands of a bulk crystal, in VASP (2 atoms): 343 s on 16 vCPUs (Intel Xeon).", "PBEsol relaxation of a bulk crystal, in VASP, 2 runs (2 atoms): 12 to 13 s each on 16 vCPUs (AMD EPYC, Intel Xeon).", "PBEsol bands of a bulk crystal, in VASP (2 atoms): 87 s on 16 vCPUs (Intel Xeon).", "RPBE relaxation of a bulk crystal, in VASP, 2 runs (2 atoms): 11 to 15 s each on 16 vCPUs (AMD EPYC, Intel Xeon).", "RPBE bands of a bulk crystal, in VASP (2 atoms): 105 s on 16 vCPUs (Intel Xeon).", "PBEsol relaxation of a wire, in VASP, 2 runs (84 atoms): 20,213 to 22,289 s each on 32 vCPUs (AMD EPYC, Intel Xeon).", "r²SCAN relaxation of a wire, in VASP, 2 runs (84 atoms): 5,719 to 14,809 s each on 32 vCPUs (AMD EPYC).", "r²SCAN single point of a wire, in VASP, 3 runs (84 atoms): 6,614 to 19,043 s each on 32 vCPUs (AMD EPYC, Intel Xeon).", "r²SCAN relaxation of a wire, in VASP, which ended unfinished (84 atoms): 26,556 s on 32 vCPUs (Intel Xeon).", "r²SCAN bands of a wire, in VASP (84 atoms): 43,644 s on 32 vCPUs (AMD EPYC).", "r²SCAN single point of a bulk crystal, in VASP (2 atoms): 110 s on 16 vCPUs (Intel Xeon).", "PBEsol bands of a wire, in VASP (84 atoms): 29,027 s on 32 vCPUs (AMD EPYC).", "PBEsol single point of a wire, in VASP (84 atoms): 6,626 s on 32 vCPUs (Intel Xeon).", "PBEsol single point of a bulk crystal, in VASP (2 atoms): 24 s on 16 vCPUs (Intel Xeon).", "RPBE bands of a wire, in VASP (84 atoms): 26,763 s on 32 vCPUs (AMD EPYC).", "RPBE single point of a wire, in VASP (84 atoms): 9,006 s on 32 vCPUs (Intel Xeon).", "RPBE single point of a bulk crystal, in VASP (2 atoms): 41 s on 16 vCPUs (AMD EPYC)."]}